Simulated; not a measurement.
{"formula": "Ba6HgTe3I2", "space_group": "C2/m", "property": "electric field gradients and quadrupole couplings", "method": {"name": "r²SCAN+rVV10", "program": "dft", "known_error": "In our tests on 74 crystals, none a known magnet or with a U, 83 quadrupole couplings lay typically 10% from the measured ones, but small ones can be far off, and in four salts with nearly degenerate d orbitals Fe's Mössbauer splittings were mostly 1.6 to 3 times too large."}, "notes": ["Spin–orbit coupling is left out, which can move the gradients at and beside Hg, Te and I. In our tests it moved some heavy elements' by next to nothing, and Bi's in Bi₂Se₃ by over half.", "The gradients are those of the magnetic state, whose order, uneven filling of the orbitals or slight distortion can give a site a gradient or an asymmetry that the structure's symmetry forbids.", "The remaining notes are on the crystal's structure and ground state.", "r²SCAN+rVV10 can give a metal moments that are too large, or that the real one lacks, and can choose the wrong order."], "caution": "Some of these results are doubtful; see the notes after them.", "structure": {"cell": {"a": 8.608, "b": 14.882, "c": 8.543, "beta": 109.54}, "sites": [["Ba", "4i", 0.2327, 0, 0.7377], ["Ba", "8j", 0.2454, 0.1605, 0.2567], ["Hg", "2a", 0, 0, 0], ["Te", "2d", 0, 0.5, 0.5], ["Te", "4h", 0, 0.1737, 0.5], ["I", "4g", 0, 0.335, 0]], "relaxed_in": "r²SCAN+rVV10", "starting_structure": "a calculated one from the Alexandria database"}, "values": {"sites": null}, "ground_state": {"method": "r²SCAN+rVV10", "program": "dft", "energy_above_hull_meV_per_atom": 23, "magnetic_order": "antiferromagnetic"}, "notes_on_the_results": {"notes": ["The gradients are for atoms at rest. Vzz is the tensor's principal value of largest size, in 10²¹ V/m², and η its asymmetry. C_Q is the size of eQVzz/h, for ²⁰¹Hg, which has spin 3/2 and Q = +387 mb (Stone, IAEA, INDC(NDS)-0833, 2021). A site's number counts its element's sites in the structure's order. None is given as a value, since a gradient at Hg didn't settle.", "The gradient at Hg didn't settle, since its Vzz of about −1.42 changes by 0.40 on a coarser mesh of k-points.", "Vzz at other sites: Ba1 −4.50, Ba2 −4.65, Te1 +5.00, Te2 −2.67 (with η = 0.86, so of unsure sign), I −0.62.", "At another element's site that isn't called unsure, a coarser mesh of k-points may change the gradient by up to a quarter, or by 0.04 × 10²¹ V/m² where it is small."]}, "run_times": {"this_property": ["r²SCAN+rVV10 single point with electric field gradients, 2 runs (24 atoms, spin-polarised, 800 eV cutoff): 6.5 min (108 k-points) and 11 min (216 k-points) on 32 vCPUs (Intel Xeon)."]}}